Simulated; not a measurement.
{"formula": "AuIrBr4", "space_group": "C2/c", "property": "electric field gradients and quadrupole couplings", "method": {"name": "r²SCAN+rVV10", "program": "dft", "known_error": "These runs use's own PAW data, which differ from the ground state's."}, "notes": ["The gradients are for atoms at rest. Vzz is the tensor's principal value of largest size. A coupling is the size of eQVzz/h, for the isotope's tabulated quadrupole moment Q (Stone, IAEA, INDC(NDS)-0833, 2021). A site's number counts its element's sites in the structure's order.", "Spin–orbit coupling is left out, which can move the gradients at and beside Au and Ir. In our tests it moved some heavy elements' by next to nothing, and Bi's in Bi₂Se₃ by over half.", "The remaining notes are on the crystal's structure and ground state.", "In our tests on compounds of Rh, Ir, Pd, Pt or Au with oxygen or a halogen, the gap in r²SCAN+rVV10 was typically 30 to 50% narrower than HSE06's, which may itself be too wide."], "structure": {"cell": {"a": 6.741, "b": 17.51, "c": 6.353, "beta": 94.6}, "sites": [["Au", "4e", 0, 0.1581, 0.25], ["Ir", "4e", 0, 0.5523, 0.25], ["Br", "8f", 0.2081, 0.4527, 0.4434], ["Br", "8f", 0.203, 0.3452, 0.9356]], "relaxed_in": "r²SCAN+rVV10", "starting_structure": "a calculated one from the Alexandria database"}, "values": {"sites": {"Au": {"Vzz_1e21_V_per_m2": -36.7, "asymmetry": 0.04, "Vzz_axis": "towards a neighbouring Br", "isotope": "197Au", "quadrupole_coupling_size_MHz": 485, "highest_NQR_line_MHz": 242}, "Ir": {"Vzz_1e21_V_per_m2": 5.28, "asymmetry": 0.01, "isotope": "191Ir", "quadrupole_coupling_size_MHz": 104, "highest_NQR_line_MHz": 52.1}, "Br1": {"Vzz_1e21_V_per_m2": -47.1, "asymmetry": 0.31, "isotope": "79Br", "quadrupole_coupling_size_MHz": 351, "highest_NQR_line_MHz": 178}, "Br2": {"Vzz_1e21_V_per_m2": -42.6, "asymmetry": 0.53, "isotope": "79Br", "quadrupole_coupling_size_MHz": 318, "highest_NQR_line_MHz": 166}}}, "ground_state": {"method": "r²SCAN+rVV10", "program": "dft", "energy_above_hull_meV_per_atom": 83, "magnetic_order": "none"}, "notes_on_the_results": {"notes": ["By Löwdin's projections in the DFT code, Au's d orbitals hold 9.73 electrons, and dxy + dx²−y² − (dxz + dyz)/2 − dz² is +0.23, with z along the axis of Vzz. These counts move charge from anions to cations, so they compare only between sites with like neighbours, and to about 0.03 electron. A positive imbalance makes Vzz more positive, but uneven p orbitals, which aren't counted, often outweigh it.", "The gradient at Au is less sure than the known error says. Those of linear gold(I) were 11 to 38% too small, and those of square-planar gold(III) up to 1.9 mm/s off, most of all where the measured one is near zero.", "The gradient at Ir is less sure than the known error says."]}, "run_times": {"this_property": ["r²SCAN+rVV10 single point with electric field gradients (12 atoms, 108 k-points): 21 s on 4 vCPUs (Intel Xeon).", "r²SCAN+rVV10 single point (12 atoms, 108 k-points): 15 s on 16 vCPUs (Intel Xeon).", "Together these used 5.4 vCPU-minutes."]}}